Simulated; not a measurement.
{"formula": "Cs2AgGaCl6", "space_group": "Fm-3m", "property": "refractive index and optical absorption", "method": {"name": "r²SCAN+rVV10 by independent particles, moved to HSE06's gap, without excitons, local fields, phonons or spin–orbit coupling", "program": "dft", "known_error": "In our tests on 54 crystals with direct gaps over 1.2 eV, it missed the refractive index measured below the gap by 3% on average, while Abbe numbers were about a quarter too high, and absorption near the edge was often only half the measured."}, "notes": ["The onsets share the error of HSE06's gap. In our tests on 80 compounds of Cu or Ag, HSE06 missed the measured gap by 0.35 eV on average, and was usually too narrow.", "The remaining notes are on the crystal's structure and ground state.", "r²SCAN+rVV10 puts Cu's and Ag's filled d levels too high, so such a compound's gap is typically 1 to 2 eV too narrow, and can close."], "caution": "Some of these results are doubtful; see the notes after them.", "structure": {"cell": {"a": 10.184}, "sites": [["Cs", "8c", 0.25, 0.25, 0.25], ["Ag", "4a", 0, 0, 0], ["Ga", "4b", 0.5, 0.5, 0.5], ["Cl", "24e", 0.2656, 0, 0]], "relaxed_in": "r²SCAN+rVV10", "starting_structure": "a calculated one from the Open Quantum Materials Database"}, "values": {"refractive_index_at_long_wavelengths": 1.88, "electronic_permittivity": 3.55, "refractive_index_at_589_nm": 1.94, "abbe_number": null, "onset_of_direct_absorption_at_1_per_μm_eV": 3.05, "onset_above_band_gap_eV": 0.75, "onset_of_direct_absorption_at_10_per_μm_eV": 4.17, "direct_absorption_at_589_nm_per_μm": 0, "efficiency_of_an_ideal_solar_cell_0.5_μm_thick_by_direct_absorption_percent": 5.7}, "ground_state": {"method": "r²SCAN+rVV10", "program": "dft", "energy_above_hull_meV_per_atom": 11, "magnetic_order": "none"}, "notes_on_the_results": {"notes": ["Every transition is moved up by 0.87 eV, which makes the least direct gap 2.30 eV, as in HSE06. That is also its band gap.", "The transition across r²SCAN+rVV10's least direct gap, at Γ, is forbidden or nearly so: its Kane energy 2|p|²/m is under 0.01 eV. The first transition at that point whose mean Kane energy is 1 eV or more lies 1.16 eV higher.", "Direct absorption that is under 1 per μm, but can still matter in a thick piece, begins at the least direct gap of 2.30 eV.", "Up to 9 eV, the mean ε₂, smoothed by 0.1 eV, has peaks of 1.9 at 4.7 eV, 2.1 at 6.6 eV and 3.2 at 8.6 eV.", "The index rises by 0.0558 from 656 to 486 nm, for an Abbe number of 16.9, which doesn't count, since the crystal absorbs at or near those wavelengths.", "Sunlight (AM1.5G) offers 8.9 mA/cm² above the band gap of 2.30 eV, of which a film 500 nm thick on a mirror, with no reflection at its front, absorbs 3.1. With only the radiative loss of a perfect absorber with that gap, a film's efficiency would be 5.7%."]}, "run_times": {"this_property": ["HSE06 single point (10 atoms, 4×4×4 k-mesh): 6 s on 16 vCPUs (AMD EPYC).", "r²SCAN+rVV10 single point with independent-particle optics (10 atoms, 4×4×4 k-mesh, 94 bands, k·p interpolation between the k-points): 17 s on 4 vCPUs (AMD EPYC).", "r²SCAN+rVV10 single point with independent-particle optics (10 atoms, 4×4×4 k-mesh, 1 k-point for the optics, 16 empty bands): 12 s on 4 vCPUs (AMD EPYC).", "Together these used 3.5 vCPU-minutes."]}}